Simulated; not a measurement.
{"material": "amorphous SiO₂/largely crystalline HfO₂ with an oxide layer of 75% Sr and 25% Y", "family": "dipole layers between amorphous silica and largely crystalline hafnia", "design": {"dopant": "Y", "codopant": "Sr", "share": 75}, "added_cations_1e14_per_cm2": {"Sr": 5.44, "Y": 1.81}, "method": "Learned potentials made this structure. NEP89 quenched the two films, and PET-MAD relaxed them, and then, with every mass set to 25 u, melted the middle of the stack at 5000 K, held it at 3200 K for 4.5 ps, cooled it to 1400 K in 9 ps and then to 100 K, and relaxed it. r²SCAN at 500 eV (PAW, Γ point, dipole correction) then relaxed it for up to 12 steps, towards 0.12 eV/Å. Atoms tagged 0 stayed where the potentials put them, and those tagged 2 moved as one body. The undoped stacks' and crystalline oxides' values were calculated beforehand in the DFT code, with the same PAW files. A threshold shift is the vacuum step of a blank, which is the same stack with a layer of HfO₂, less this stack's.", "check_against_measurements": "This method missed its check: for six elements, differences between mean shifts were 0.32 V off, where 0.25 was allowed and predicting no change gives 0.44. That supports a large change's direction, and not its size. The other quantities are unchecked. Measured with Sr alone, in other stacks: the most negative of five caps of unknown dose (Kirsch et al., Applied Physics Letters, 2008), whose shifts were 0.25 to 0.6 V in size (Sivasubramani et al., VLSI Symposium 2007). Measured with Y alone, in other stacks: −0.14 V for 0.1 nm of its oxide, and −0.22 V for 0.7 nm (Zheng et al., IEEE Transactions on Electron Devices, 2022).", "limits": "There is no silicon channel, gate metal or fixed charge, and the layer was put at the interface by hand. The potentials have no explicit long-range electrostatics. PET-MAD's energies favour large dipoles more than r²SCAN's do, so it probably exaggerates differences between layers. The slab's free faces can set its gap. The melt's height is fixed by an assumed volume for each oxide, which the added thickness mostly repeats.", "note": "This is one small glass. Its step scatters from glass to glass by 0.6 to 1.2 V, depending on the layer, so only the mean of many is a prediction. A state's shares are as the DFT code divides it among the atoms, and another division would give other shares.", "zero_of_the_shifts": "The blank only adds HfO₂ to HfO₂, which should shift nothing, yet its vacuum step lies 0.26 ± 0.05 V from that of the stack with no layer, for an unknown cause. So the zero of these shifts is unsure by about that much, and those from the blank were mostly more negative than the measured ones.", "threshold_shift_of_all_cells_V": {"mean": -1.021, "standard_error": 0.069, "cells": 126, "mean_from_the_stack_with_no_layer": -0.76}, "r2SCAN": {"vacuum_step_hafnia_less_silica_eV": 0.114, "slab_gap_eV": 3.608, "highest_filled_state_shares": {"Si": 0.0, "O": 0.95, "Hf": 0.05, "Sr": 0.0, "Y": 0.0}, "lowest_empty_state_shares": {"Si": 0.07, "O": 0.55, "Hf": 0.04, "Sr": 0.34, "Y": 0.01}, "threshold_shift_V": -1.519, "largest_force_left_eV_per_angstrom": 0.058, "dopants": {"Sr": {"effective_coordination_number": 5.13, "oxygen_bond_angstrom": 2.539, "share_of_its_oxygens_on_Si": 0.29, "share_of_its_oxygens_on_Hf": 0.82}, "Y": {"effective_coordination_number": 5.55, "oxygen_bond_angstrom": 2.306, "share_of_its_oxygens_on_Si": 0.31, "share_of_its_oxygens_on_Hf": 0.77}}, "Si_O_Si_bridges": 46, "oxygens_on_one_Si": 5, "O_O_bonds": 0}, "structure_from_the_learned_potentials": {"cell_angstrom": [10.5, 10.5, 29.0], "elements": "Si O Si O O Si Si O Si O O O O Si O Si O O O O Si O Si O O Si Si Si O O O O Si O O Si O O O Si O O O Si O Si O O O O O O O Si Si O O O O O O O Si Si Si O Si O O Si O O O Hf O O O Hf Hf O Hf O O O O O O O O O O Hf O O O Hf O O O Hf O O O O O Hf O O O Hf O Hf O Hf Hf O Hf O O O O O Hf Hf O Hf Hf O O O Hf O Hf Hf O O Hf O O O Hf O Hf Hf O Sr O Y Sr Y O O O Sr O O Sr O Sr O Sr", "tags": "00001100011011111111101000011110101011010100110101001100111000000000110012211121221212212221111111212211222122122122121112221111221221122122211111111111111111111", "positions_angstrom": [[4.75, 7.036, 8.592], [2.42, 5.132, 5.846], [0.911, 1.338, 6.111], [9.968, 1.146, 5.342], [7.942, 0.895, 12.122], [7.494, 5.815, 9.245], [4.015, 5.354, 6.223], [6.361, 6.863, 8.802], [9.177, 10.267, 5.775], [10.282, 8.375, 9.676], [5.346, 0.881, 11.842], [8.077, 5.046, 7.944], [1.218, 3.81, 12.324], [4.013, 0.662, 10.899], [6.916, 4.801, 10.366], [10.043, 8.638, 13.37], [2.762, 4.35, 10.38], [8.771, 8.55, 14.381], [4.49, 0.767, 9.346], [2.241, 8.583, 9.384], [1.502, 4.617, 9.348], [4.184, 5.686, 7.832], [3.018, 8.227, 10.755], [8.884, 2.545, 8.056], [4.571, 6.675, 5.435], [6.017, 2.934, 6.198], [1.333, 4.062, 6.439], [6.72, 1.657, 11.412], [9.989, 7.438, 12.211], [8.438, 9.251, 11.202], [3.537, 9.673, 11.306], [9.097, 10.41, 7.415], [10.326, 3.38, 11.507], [2.568, 8.235, 5.454], [2.881, 1.793, 11.226], [8.727, 3.839, 7.083], [10.289, 10.068, 12.629], [6.894, 1.47, 9.806], [7.56, 3.459, 5.994], [9.24, 7.927, 10.793], [10.188, 4.301, 6.446], [6.685, 3.103, 12.095], [1.618, 2.688, 5.605], [0.97, 7.788, 8.807], [1.2, 6.188, 9.08], [9.379, 0.366, 11.439], [4.386, 8.223, 7.531], [10.179, 1.844, 11.798], [6.209, 0.022, 7.45], [9.638, 0.607, 9.816], [0.701, 8.116, 7.273], [10.209, 9.089, 5.254], [0.194, 3.878, 9.993], [2.712, 3.346, 11.692], [6.171, 10.5, 5.82], [0.667, 1.459, 7.71], [8.548, 6.644, 10.141], [3.79, 3.752, 12.779], [4.289, 7.327, 10.13], [5.818, 1.536, 5.359], [7.659, 10.104, 5.245], [1.819, 3.884, 7.961], [4.148, 8.184, 5.909], [5.887, 1.155, 8.56], [1.2, 8.951, 5.968], [4.926, 4.071, 5.806], [9.696, 1.158, 8.301], [5.078, 9.391, 5.319], [9.085, 4.29, 12.012], [7.462, 4.526, 11.905], [1.77, 10.483, 5.98], [5.759, 2.565, 7.769], [6.972, 0.681, 20.218], [4.332, 2.522, 23.331], [0.331, 9.526, 21.743], [1.22, 2.543, 17.794], [3.634, 3.251, 17.006], [5.663, 9.816, 19.518], [6.998, 7.772, 22.228], [10.354, 4.663, 18.648], [4.334, 6.021, 23.33], [3.188, 0.773, 23.753], [4.013, 0.366, 19.755], [5.63, 7.771, 23.701], [8.981, 7.35, 17.164], [0.334, 6.024, 21.742], [5.582, 9.525, 21.744], [6.89, 3.067, 17.513], [0.379, 4.272, 23.698], [8.108, 2.522, 21.939], [8.11, 6.022, 21.938], [5.26, 4.291, 17.578], [8.88, 2.03, 18.848], [1.704, 5.806, 17.15], [3.81, 5.445, 18.835], [5.239, 6.624, 19.639], [6.184, 0.207, 17.796], [1.519, 1.052, 19.876], [8.438, 4.272, 23.75], [0.184, 2.684, 19.499], [5.579, 2.523, 21.744], [3.19, 7.773, 23.752], [9.562, 10.5, 16.477], [1.711, 7.516, 19.979], [0.328, 2.521, 21.74], [9.583, 2.521, 23.327], [3.187, 4.273, 23.755], [0.754, 8.231, 14.401], [5.629, 4.271, 23.7], [9.586, 9.521, 23.331], [4.922, 2.893, 19.151], [9.583, 6.021, 23.328], [0.382, 0.773, 23.7], [4.978, 0.504, 16.101], [1.746, 4.272, 22.227], [2.86, 9.523, 21.94], [10.116, 8.589, 16.282], [5.582, 6.022, 21.743], [6.276, 6.027, 18.079], [1.631, 3.566, 15.14], [1.847, 3.94, 20.097], [8.44, 0.774, 23.755], [4.334, 9.523, 23.329], [6.996, 0.772, 22.229], [7.136, 4.389, 20.15], [1.778, 5.7, 19.107], [6.891, 2.55, 19.522], [6.763, 7.924, 20.082], [2.857, 2.523, 21.942], [2.861, 6.021, 21.941], [3.154, 2.007, 18.727], [5.63, 0.774, 23.702], [1.746, 0.772, 22.226], [3.628, 3.718, 14.953], [5.298, 4.766, 15.624], [8.108, 9.523, 21.947], [1.748, 7.772, 22.226], [4.916, 9.273, 15.251], [8.439, 7.77, 23.754], [0.381, 7.774, 23.699], [6.996, 4.272, 22.226], [3.239, 0.534, 17.336], [0.371, 4.328, 16.496], [8.23, 1.533, 16.767], [3.08, 5.851, 14.368], [1.377, 1.149, 15.763], [6.973, 5.625, 12.944], [2.288, 9.465, 19.135], [6.794, 9.815, 13.665], [1.148, 6.002, 13.563], [6.861, 1.023, 15.366], [10.152, 5.581, 15.106], [2.442, 7.301, 11.907], [7.751, 5.98, 15.357], [4.318, 8.26, 18.922], [9.441, 2.899, 16.087], [4.58, 5.979, 12.381], [1.366, 8.845, 17.201], [3.32, 7.516, 16.177], [3.925, 1.723, 14.849], [8.584, 6.276, 19.295]]}, "structure_after_r2SCAN": {"cell_angstrom": [10.5, 10.5, 29.0], "elements": "Si O Si O O Si Si O Si O O O O Si O Si O O O O Si O Si O O Si Si Si O O O O Si O O Si O O O Si O O O Si O Si O O O O O O O Si Si O O O O O O O Si Si Si O Si O O Si O O O Hf O O O Hf Hf O Hf O O O O O O O O O O Hf O O O Hf O O O Hf O O O O O Hf O O O Hf O Hf O Hf Hf O Hf O O O O O Hf Hf O Hf Hf O O O Hf O Hf Hf O O Hf O O O Hf O Hf Hf O Sr O Y Sr Y O O O Sr O O Sr O Sr O Sr", "tags": "00001100011011111111101000011110101011010100110101001100111000000000110012211121221212212221111111212211222122122122121112221111221221122122211111111111111111111", "positions_angstrom": [[4.75, 7.036, 8.592], [2.42, 5.132, 5.846], [0.911, 1.338, 6.111], [9.968, 1.146, 5.342], [7.947, 0.892, 12.106], [7.499, 5.818, 9.239], [4.015, 5.354, 6.223], [6.361, 6.863, 8.802], [9.177, 10.267, 5.775], [10.289, 8.4, 9.66], [5.351, 0.898, 11.822], [8.077, 5.046, 7.944], [1.234, 3.817, 12.255], [4.015, 0.683, 10.888], [6.939, 4.79, 10.344], [10.096, 8.656, 13.29], [2.762, 4.378, 10.316], [8.806, 8.625, 14.272], [4.491, 0.765, 9.332], [2.25, 8.595, 9.344], [1.484, 4.629, 9.33], [4.184, 5.686, 7.832], [3.007, 8.253, 10.73], [8.884, 2.545, 8.056], [4.571, 6.675, 5.435], [6.017, 2.934, 6.198], [1.333, 4.062, 6.439], [6.731, 1.671, 11.408], [9.999, 7.439, 12.158], [8.415, 9.254, 11.166], [3.524, 9.696, 11.285], [9.097, 10.41, 7.415], [10.325, 3.399, 11.479], [2.568, 8.235, 5.454], [2.901, 1.832, 11.199], [8.727, 3.839, 7.083], [10.351, 10.064, 12.512], [6.901, 1.475, 9.798], [7.56, 3.459, 5.994], [9.237, 7.941, 10.763], [10.188, 4.301, 6.446], [6.713, 3.116, 12.09], [1.618, 2.688, 5.605], [0.97, 7.788, 8.807], [1.178, 6.192, 9.053], [9.381, 0.376, 11.413], [4.386, 8.223, 7.531], [10.156, 1.867, 11.761], [6.209, 0.022, 7.45], [9.645, 0.605, 9.798], [0.701, 8.116, 7.273], [10.209, 9.089, 5.254], [0.17, 3.901, 9.96], [2.735, 3.394, 11.631], [6.171, 10.5, 5.82], [0.667, 1.459, 7.71], [8.565, 6.656, 10.098], [3.82, 3.864, 12.677], [4.29, 7.357, 10.119], [5.818, 1.536, 5.359], [7.659, 10.104, 5.245], [1.819, 3.884, 7.961], [4.148, 8.184, 5.909], [5.887, 1.155, 8.56], [1.2, 8.951, 5.968], [4.926, 4.071, 5.806], [9.696, 1.158, 8.301], [5.078, 9.391, 5.319], [9.098, 4.318, 11.995], [7.474, 4.545, 11.891], [1.77, 10.483, 5.98], [5.759, 2.565, 7.769], [7.021, 0.848, 19.974], [4.392, 2.693, 23.082], [0.391, 9.696, 21.493], [1.159, 2.671, 17.584], [3.562, 3.454, 16.858], [5.693, 10.007, 19.294], [7.057, 7.942, 21.979], [10.342, 4.786, 18.511], [4.394, 6.191, 23.08], [3.248, 0.943, 23.503], [4.059, 0.575, 19.56], [5.69, 7.941, 23.451], [8.958, 7.505, 17.049], [0.393, 6.195, 21.493], [5.642, 9.695, 21.495], [6.868, 3.25, 17.282], [0.438, 4.442, 23.448], [8.167, 2.692, 21.69], [8.17, 6.193, 21.688], [5.237, 4.467, 17.386], [8.867, 2.186, 18.604], [1.625, 5.979, 16.984], [3.819, 5.679, 18.596], [5.279, 6.823, 19.388], [6.204, 0.435, 17.567], [1.536, 1.212, 19.678], [8.498, 4.443, 23.501], [0.152, 2.818, 19.299], [5.639, 2.694, 21.494], [3.25, 7.944, 23.502], [9.47, 10.642, 16.271], [1.76, 7.688, 19.748], [0.388, 2.692, 21.49], [9.643, 2.692, 23.078], [3.247, 4.443, 23.506], [0.79, 8.27, 14.329], [5.689, 4.442, 23.45], [9.646, 9.692, 23.081], [4.93, 3.095, 18.941], [9.642, 6.192, 23.078], [0.441, 0.944, 23.45], [4.925, 0.659, 15.912], [1.806, 4.443, 21.977], [2.92, 9.694, 21.691], [10.066, 8.745, 16.149], [5.642, 6.192, 21.494], [6.292, 6.19, 17.829], [1.566, 3.76, 14.962], [1.936, 4.043, 19.814], [8.5, 0.945, 23.505], [4.394, 9.693, 23.08], [7.056, 0.943, 21.98], [7.185, 4.565, 19.902], [1.797, 5.86, 18.919], [6.906, 2.724, 19.298], [6.802, 8.106, 19.83], [2.917, 2.694, 21.692], [2.92, 6.192, 21.691], [3.144, 2.219, 18.594], [5.69, 0.944, 23.452], [1.806, 0.942, 21.976], [3.578, 3.852, 14.84], [5.292, 4.862, 15.416], [8.168, 9.693, 21.697], [1.808, 7.943, 21.977], [4.856, 9.413, 15.093], [8.499, 7.94, 23.505], [0.44, 7.944, 23.449], [7.056, 4.443, 21.977], [3.226, 0.711, 17.18], [0.316, 4.431, 16.375], [8.15, 1.678, 16.538], [3.067, 5.956, 14.29], [1.342, 1.264, 15.621], [6.992, 5.681, 12.889], [2.321, 9.67, 18.947], [6.798, 9.804, 13.611], [1.11, 5.976, 13.514], [6.786, 1.167, 15.124], [10.078, 5.688, 15.004], [2.404, 7.319, 11.853], [7.707, 5.983, 15.35], [4.353, 8.466, 18.684], [9.366, 3.052, 15.878], [4.609, 6.098, 12.447], [1.318, 9.086, 17.034], [3.194, 7.719, 16.017], [3.81, 1.854, 14.693], [8.658, 6.462, 19.166]]}, "run_times": ["melt and quench of 2 cells with the learned potential PET-MAD, 64 runs (161 atoms): 2,506 to 7,075 s each on 4 vCPUs (AMD EPYC, Intel Xeon).", "r²SCAN relaxation, 128 runs (161 atoms): 135 to 1,122 s each on 16 vCPUs (AMD EPYC, Intel Xeon).", "HSE06 single point, 4 runs (161 atoms): 545 to 1,214 s each on 16 vCPUs (AMD EPYC, Intel Xeon)."]}